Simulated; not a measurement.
{"series": "CH3C(C)C*, on the clean faces of conductors", "what_changes": "the face", "about": "These values are gathered from the members' own records, and the series may have further members that aren't given here. A pair of members is compared in the methods that have both. The methods disagree on it if two put it in opposite orders, each by more than any stated margin, and it's otherwise too close to tell if one is within that margin. Signs are counted likewise. A percentage is null where the mean size is within the margin. Agreement between methods doesn't show that they're right.", "quantities": [{"quantity": "the energy of 4 CH4(g) → CH3C(C)C* + 6.5 H2(g), in eV", "methods_and_checks": ["Plane-wave PAW DFT. rev-vdW-DF2 made the structures and vibrations, from starts that learned potentials proposed, and r²SCAN+rVV10, optB88-vdW and RPBE are single points on those structures. optB88-vdW is close kin to rev-vdW-DF2, so their agreement shows little, and RPBE has no dispersion, so it binds large fragments too weakly. A star marks what is adsorbed. Each fragment is alone in its cell on a clean face, where a film that grows is crowded and rough. Energies are electronic, with no zero-point energy unless they say so. Against 9 binding energies of H, O and small molecules on Ru, Rh and Ir, derived from measurements, the mean absolute error was 0.33 eV (29% of the mean size) in rev-vdW-DF2, 0.49 (43%) in r²SCAN+rVV10, 0.33 (29%) in optB88-vdW and 0.29 (25%) in RPBE. In rev-vdW-DF2, all of them were too strong. RPBE's error is mostly that of NH₃ and two alkanes, which it binds too weakly or not at all. In rev-vdW-DF2, 7 differences between them of over 0.2 eV (0.61 on average) were 25% off, and 100% had the right sign. So rev-vdW-DF2 missed our pass mark (0.2 eV and 25%, with differences under 50% off and 85% right in sign). Trends between faces are barely tested. No measured case had a halogen, a precursor or a large ligand, or was on Mo or a compound."], "members": [{"member": "Ir(111)", "rev-vdW-DF2": 4.07, "r²SCAN+rVV10": 4.4, "optB88-vdW": 4.24, "RPBE": 5.39}, {"member": "Ni(111)", "rev-vdW-DF2": 4.56, "r²SCAN+rVV10": 5.2, "optB88-vdW": 4.64, "RPBE": 5.92}, {"member": "Rh(111)", "rev-vdW-DF2": 4.14, "r²SCAN+rVV10": 4.5, "optB88-vdW": 4.28, "RPBE": 5.46}, {"member": "Ru(0001)", "rev-vdW-DF2": 3.59, "r²SCAN+rVV10": 3.98, "optB88-vdW": 3.73, "RPBE": 4.91}, {"member": "Ru(10-15)", "rev-vdW-DF2": 3.38, "r²SCAN+rVV10": 3.74, "optB88-vdW": 3.48, "RPBE": 4.79}], "agreement": {"margin": 0.05, "all methods but RPBE": {"on_each_member's_sign": {"agree": 5, "disagree": 0}, "on_each_pair's_order": {"agree": 9, "disagree": 0, "too_close_to_tell": 1}}, "all methods": {"on_each_member's_sign": {"agree": 5, "disagree": 0}, "on_each_pair's_order": {"agree": 9, "disagree": 0, "too_close_to_tell": 1}}, "r²SCAN+rVV10 against rev-vdW-DF2": {"on_each_member's_sign": {"agree": 5, "disagree": 0}, "on_each_pair's_order": {"agree": 10, "disagree": 0}, "mean_difference": 0.416, "mean_absolute_difference_as_percent_of_the_mean_size": 10.5, "mean_absolute_difference_in_changes_between_members_as_percent_of_their_mean_size": 22.3}, "optB88-vdW against rev-vdW-DF2": {"on_each_member's_sign": {"agree": 5, "disagree": 0}, "on_each_pair's_order": {"agree": 9, "disagree": 0, "too_close_to_tell": 1}, "mean_difference": 0.126, "mean_absolute_difference_as_percent_of_the_mean_size": 3.2, "mean_absolute_difference_in_changes_between_members_as_percent_of_their_mean_size": 7.6}, "RPBE against rev-vdW-DF2": {"on_each_member's_sign": {"agree": 5, "disagree": 0}, "on_each_pair's_order": {"agree": 10, "disagree": 0}, "mean_difference": 1.35, "mean_absolute_difference_as_percent_of_the_mean_size": 34.1, "mean_absolute_difference_in_changes_between_members_as_percent_of_their_mean_size": 7.6}}}]}